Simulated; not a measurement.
{"formula": "K2Sn2S5", "space_group": "C2/c", "property": "relaxed structure and ground state", "method": {"name": "PBE+D3", "program": "dft", "in_general": "The crystal is relaxed with density functional theory in a plane-wave PAW code, using PBE+D3, with spin. That is PBE, a GGA functional, with the D3(BJ) correction for dispersion forces. DFT starts from a learned potential's guess (PET-MAD or PET-OMat) where that lies near the starting structure, and from the starting structure too where the guess goes far. A few collinear magnetic orders are tried wherever a moment survives, and the relaxation keeps the starting symmetry unless such an order lowers it. All this is at 0 K, for perfectly ordered crystals, without zero-point energy, spin–orbit coupling or a Hubbard U."}, "values": {"volume_Å3_per_atom": 26.1, "density_g_per_cm3": 3.36, "formation_energy_eV_per_atom": -0.83, "band_gap_eV": 1.49, "least_direct_gap_eV": 1.73, "magnetic_order": "none"}, "structure": {"cell": {"a": 11.04, "b": 7.71, "c": 11.598, "beta": 107.85}, "sites": [["K", "8f", 0.2221, 0.1646, 0.3175], ["Sn", "8f", 0.0932, 0.3411, 0.9413], ["S", "4e", 0, 0.8272, 0.25], ["S", "8f", 0.0201, 0.3678, 0.121], ["S", "8f", 0.1959, 0.0461, 0.0401]], "relaxed_in": "PBE+D3", "starting_structure": "a calculated one from the Materials Project", "before_relaxation": {"space_group": "C2/c", "cell": {"a": 11.124, "b": 7.84, "c": 11.684, "beta": 108.38}, "sites": [["K", "8f", 0.2193, 0.165, 0.3168], ["Sn", "8f", 0.0939, 0.3439, 0.9422], ["S", "4e", 0, 0.8164, 0.25], ["S", "8f", 0.0191, 0.3687, 0.1175], ["S", "8f", 0.1964, 0.0512, 0.0379]]}}, "notes_on_the_results": {"notes": ["Relaxed K₂Sn₂S₅: space group C2/c, 18 atoms in the primitive cell, 26.10 Å³ per atom, 3.36 g/cm³", "Neighbours: K has 8 S at 3.08 to 3.62 Å [1 more S at 4.02 Å]. Sn has 5 S at 2.43 to 2.64 Å [SnS₅ trigonal bipyramid]. S1 has 2 Sn at 2.50 Å (118° apart) and 4 K (2 at 3.49 and 2 at 3.62 Å). S2 has 2 Sn at 2.46 and 2.56 Å (95° apart) and 3 K (1 at 3.08, 1 at 3.36 and 1 at 3.55 Å). S3 has 2 Sn at 2.43 and 2.64 Å (90° apart) and 3 K (1 at 3.14, 1 at 3.27 and 1 at 3.36 Å). The shortest Sn–Sn distance is 3.59 Å and K–Sn 3.83 Å.", "Formation energy: −0.830 eV per atom, from bcc K (space group Im-3m), white Sn (space group I4_1/amd; PBE+D3 puts this form 49 meV per atom lower than grey Sn) and orthorhombic S₈ (space group Fddd).", "Magnetism: no moments survive from a start with parallel spins.", "Band gap (PBE+D3): 1.49 eV, indirect, from the zone-boundary point k = (1, 0, 0) to Γ. The least direct gap is 1.73 eV, at Γ. Here k is in the reciprocal axes of the conventional cell."]}, "run_times": {"this_calculation": ["PBE+D3 single point, 2 runs (18 atoms): 10 s (24 k-points, spin-polarised) and 13 s (96 k-points) on 4 vCPUs (AMD EPYC).", "PBE+D3 relaxation (18 atoms, 24 k-points, 7 steps): 15 s on 4 vCPUs (AMD EPYC).", "PBE+D3 single point with band energies (18 atoms, 24 k-points, bands at 54 k-points): 6 s on 16 vCPUs (AMD EPYC).", "PBE+D3 single point with band energies, 3 runs (18 atoms, 24 k-points): from 8 s (bands at 8 k-points) to 11 s (bands at 18 k-points) on 4 vCPUs (AMD EPYC), summing to 27 s.", "s-dftd3, D3 dispersion energies at several volumes (18 atoms): 1 s on 4 vCPUs (AMD EPYC).", "Together these used 6.0 vCPU-minutes."]}}